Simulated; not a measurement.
{"formula": "C14H18CoN12O8", "space_group": "P-1", "property": "electric field gradients and quadrupole couplings", "method": {"name": "r²SCAN+rVV10", "program": "dft", "known_error": "In our tests on 74 crystals, none a known magnet or with a U, 83 quadrupole couplings lay typically 10% from the measured ones, but small ones can be far off, and in four salts with nearly degenerate d orbitals Fe's Mössbauer splittings were mostly 1.6 to 3 times too large."}, "notes": ["The gradients are for atoms at rest. Vzz is the tensor's principal value of largest size. A coupling is the size of eQVzz/h, for the isotope's tabulated quadrupole moment Q (Stone, IAEA, INDC(NDS)-0833, 2021). A site's number counts its element's sites in the structure's order.", "The gradients are those of the magnetic state, whose order, uneven filling of the orbitals or slight distortion can give a site a gradient or an asymmetry that the structure's symmetry forbids. Where it makes a site's atoms differ, the largest is given. An NQR line leaves out the hyperfine field of that order, which would split it.", "Our tests had no ²H, and no ¹⁴N in a molecule. Where water or a CH₃, NH₃ or NH₄ group turns, a measured coupling is an average, and can be far smaller.", "The remaining notes are on the crystal's structure and ground state.", "Without a U, the gap in r²SCAN+rVV10 of a compound with moments on an open d shell can be several times too narrow.", "r²SCAN+rVV10 can choose the wrong magnetic order, or give one to a crystal that really has none."], "caution": "Some of these results are doubtful; see the notes after them.", "structure": {"cell": {"a": 7.023, "b": 8.617, "c": 9.116, "alpha": 71.99, "beta": 81.67, "gamma": 88.61}, "sites": [["Co", "1a", 0, 0, 0], ["C", "2i", 0.0375, 0.8809, 0.3424], ["C", "2i", 0.0891, 0.7807, 0.4812], ["C", "2i", 0.1625, 0.6998, 0.2191], ["C", "2i", 0.209, 0.5982, 0.3607], ["C", "2i", 0.2947, 0.4403, 0.3732], ["C", "2i", 0.3247, 0.8606, 0.8216], ["C", "2i", 0.4622, 0.1159, 0.2464], ["O", "2i", 0.1118, 0.1956, 0.0468], ["O", "2i", 0.23, 0.7429, 0.8127], ["O", "2i", 0.2634, 0.9692, 0.881], ["O", "2i", 0.3026, 0.4136, 0.8086], ["N", "2i", 0.0753, 0.8406, 0.211], ["N", "2i", 0.1735, 0.6389, 0.4917], ["N", "2i", 0.3197, 0.3731, 0.2587], ["N", "2i", 0.3532, 0.3421, 0.505], ["N", "2i", 0.395, 0.2322, 0.3264], ["N", "2i", 0.4175, 0.2107, 0.4734], ["H", "2i", 0.0369, 0.006, 0.6657], ["H", "2i", 0.0028, 0.2437, 0.0975], ["H", "2i", 0.0603, 0.8122, 0.5884], ["H", "2i", 0.1808, 0.2828, 0.9559], ["H", "2i", 0.1946, 0.6663, 0.113], ["H", "2i", 0.28, 0.5286, 0.795], ["H", "2i", 0.3068, 0.3995, 0.7062], ["H", "2i", 0.3747, 0.1281, 0.1541], ["H", "2i", 0.4429, -0.0058, 0.3306]], "relaxed_in": "r²SCAN+rVV10", "starting_structure": "a measured one from the Crystallography Open Database"}, "values": {"sites": {"Co": {"Vzz_1e21_V_per_m2": -14.4, "asymmetry": 0.22, "Vzz_axis": "at 61° to its shortest bond (to O)", "isotope": "59Co", "quadrupole_coupling_size_MHz": 146, "highest_NQR_line_MHz": 31.2}, "C1": {"Vzz_1e21_V_per_m2": 2.79, "asymmetry": 0.79}, "C2": {"Vzz_1e21_V_per_m2": 3.02, "asymmetry": 0.58}, "C3": {"Vzz_1e21_V_per_m2": 3.04, "asymmetry": 0.73}, "C4": {"Vzz_1e21_V_per_m2": 2.37, "asymmetry": 0.47}, "C5": {"Vzz_1e21_V_per_m2": -1.61, "asymmetry": 0.47}, "C6": {"Vzz_1e21_V_per_m2": 3.55, "asymmetry": 0.2}, "C7": {"Vzz_1e21_V_per_m2": 4.19, "asymmetry": 0.31}, "O1": {"Vzz_1e21_V_per_m2": -11.3, "asymmetry": 0.8, "isotope": "17O", "quadrupole_coupling_size_MHz": 7.01, "highest_NQR_line_MHz": 1.92}, "O2": {"Vzz_1e21_V_per_m2": -12.3, "asymmetry": 0.58, "isotope": "17O", "quadrupole_coupling_size_MHz": 7.59, "highest_NQR_line_MHz": 2.15}, "O3": {"Vzz_1e21_V_per_m2": -11.3, "asymmetry": 0.82, "isotope": "17O", "quadrupole_coupling_size_MHz": 7.03, "highest_NQR_line_MHz": 1.91}, "O4": {"Vzz_1e21_V_per_m2": -14.0, "asymmetry": 0.81, "isotope": "17O", "quadrupole_coupling_size_MHz": 8.69, "highest_NQR_line_MHz": 2.37}, "N1": {"Vzz_1e21_V_per_m2": -8.22, "asymmetry": 0.42, "isotope": "14N", "quadrupole_coupling_size_MHz": 4.06, "highest_NQR_line_MHz": 3.47}, "N2": {"Vzz_1e21_V_per_m2": -10.5, "asymmetry": 0.43, "isotope": "14N", "quadrupole_coupling_size_MHz": 5.21, "highest_NQR_line_MHz": 4.46}, "N3": {"Vzz_1e21_V_per_m2": -9.28, "asymmetry": 0.46, "isotope": "14N", "quadrupole_coupling_size_MHz": 4.59, "highest_NQR_line_MHz": 3.96}, "N4": {"Vzz_1e21_V_per_m2": -8.91, "asymmetry": 0.3, "isotope": "14N", "quadrupole_coupling_size_MHz": 4.4, "highest_NQR_line_MHz": 3.63}, "N5": {"Vzz_1e21_V_per_m2": -5.24, "asymmetry": 0.87, "isotope": "14N", "quadrupole_coupling_size_MHz": 2.59, "highest_NQR_line_MHz": 2.5}, "N6": {"Vzz_1e21_V_per_m2": -8.89, "asymmetry": 0.6, "isotope": "14N", "quadrupole_coupling_size_MHz": 4.39, "highest_NQR_line_MHz": 3.95}, "H1": {"Vzz_1e21_V_per_m2": 2.87, "asymmetry": 0.08, "isotope": "2H", "quadrupole_coupling_size_MHz": 0.198, "highest_NQR_line_MHz": 0.153}, "H2": {"Vzz_1e21_V_per_m2": 3.19, "asymmetry": 0.11, "isotope": "2H", "quadrupole_coupling_size_MHz": 0.221, "highest_NQR_line_MHz": 0.172}, "H3": {"Vzz_1e21_V_per_m2": 2.83, "asymmetry": 0.07, "isotope": "2H", "quadrupole_coupling_size_MHz": 0.195, "highest_NQR_line_MHz": 0.15}, "H4": {"Vzz_1e21_V_per_m2": 2.6, "asymmetry": 0.13, "isotope": "2H", "quadrupole_coupling_size_MHz": 0.179, "highest_NQR_line_MHz": 0.141}, "H5": {"Vzz_1e21_V_per_m2": 2.75, "asymmetry": 0.07, "isotope": "2H", "quadrupole_coupling_size_MHz": 0.19, "highest_NQR_line_MHz": 0.146}, "H6": {"Vzz_1e21_V_per_m2": 3.78, "asymmetry": 0.11, "isotope": "2H", "quadrupole_coupling_size_MHz": 0.261, "highest_NQR_line_MHz": 0.203}, "H7": {"Vzz_1e21_V_per_m2": 3.74, "asymmetry": 0.11, "isotope": "2H", "quadrupole_coupling_size_MHz": 0.259, "highest_NQR_line_MHz": 0.201}, "H8": {"Vzz_1e21_V_per_m2": 2.57, "asymmetry": 0.07, "isotope": "2H", "quadrupole_coupling_size_MHz": 0.178, "highest_NQR_line_MHz": 0.137}, "H9": {"Vzz_1e21_V_per_m2": 2.65, "asymmetry": 0.09, "isotope": "2H", "quadrupole_coupling_size_MHz": 0.183, "highest_NQR_line_MHz": 0.142}}}, "ground_state": {"method": "r²SCAN+rVV10", "program": "dft", "energy_above_hull_meV_per_atom": 236, "magnetic_order": "ferromagnetic", "kind_of_order_is_decided_in_this_method": false}, "notes_on_the_results": {"notes": ["By Löwdin's projections, Co's d orbitals hold 7.23 electrons, and dxy + dx²−y² − (dxz + dyz)/2 − dz² is −0.54, with z along the axis of Vzz. These counts move charge from anions to cations, so they compare only between sites with like neighbours, and to about 0.03 electron. A positive imbalance makes Vzz more positive, but uneven p orbitals, which aren't counted, often outweigh it.", "Where the asymmetry is near 1, Vzz's sign and axis say little.", "The remaining notes are on the crystal's structure and ground state.", "Its volume ends 7% smaller than in the measured structure from which it began. The calculation leaves out thermal and zero-point expansion.", "The magnetic order is undecided, since the lowest states are too close to rank with confidence. The spins lie 7.0 Å or more apart and hardly couple, so they would be paramagnetic at all but the lowest temperatures."]}, "run_times": {"this_property": ["r²SCAN+rVV10 single point with electric field gradients (53 atoms, 96 k-points, spin-polarised): 2.7 min on 16 vCPUs (AMD EPYC).", "r²SCAN+rVV10 single point (53 atoms, 96 k-points, spin-polarised): 3.4 min on 16 vCPUs (AMD EPYC).", "Together these used 97 vCPU-minutes."]}}